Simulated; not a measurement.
{"film": "amorphous In–Ga oxide (In:Ga = 2:1)", "defect": "none", "method": "Plane-wave PAW DFT in VASP 6.6.1, with the potentials In_d, Ga_d_GW, Zn, O and H, at 450 eV, in a periodic amorphous cell of about 72 metal atoms, made self-consistent at the one k-point (¼, ¼, ¼). Each run begins with a rough one in PBEsol, which in a charged cell gives a BRMIX warning, as it starts from neutral atoms. Every run is a single point at a structure that r²SCAN relaxed in our DFT code, in a cell that a learned potential had quenched. The O K edge is the absorption of X-rays by one O's 1s electron, in the dipole approximation, as the mean of three polarisations. The cell is made self-consistent, without spin, with a whole 1s electron or half of one taken from that O and from the cell, in the meta-GGA r²SCAN or LAK. With that density held, the empty levels are found at four special k-points. A line's energy is its level, plus the cost in total energy of the whole hole in the same functional, plus one constant for each method, which puts crystalline ZnO's highest peak at 537.6 eV, the median of seven published spectra, which span 1.1 eV. Lines are Gaussians, 1 eV wide at half height, and there are no vibrations or excitations of a second electron. Everything is for 528 to 548 eV. The edge is where the cross-section first reaches 0.25 Mb, the mean energy is weighted by it, and a peak is a maximum that stands out by 3% of the highest. An initial-state shift is the depth of r²SCAN's 1s level with no hole, less the mean in the perfect cell. The O were drawn at random. In, Ga and Zn count as bonded to O within 2.65, 2.35 and 2.5 Å, and to H within 2.45, 2.2 and 2.25, and H to O within 1.3.", "film's_making": "The film is modelled by 8 cubic, periodic and stoichiometric cells of 180 atoms, with no surface and no hydrogen of their own. A learned potential cooled each from a melt, at 10 K/ps from 1,900 to 700 K, at no pressure. r²SCAN relaxed the cells to zero pressure, though a cube keeps a shear stress of about 1 GPa, and aged them: it put a vacancy (neutral, and +2) or a proton at each O, or a hydride beside each metal atom, relaxed, undid that and relaxed again, and kept any form that was over 0.04 eV lower with no O–O or metal–metal bond. A wider search can still find lower ones. A sputtered or ALD film isn't made so, and its structure may differ.", "known_errors": "At three sites in r²SCAN with a whole hole, a 3×3×3 mesh in place of the four k-points changed the cross-section by 1% on average, and moved the edge and peaks by at most 0.1 eV, though a faint peak can come or go. No larger cell was tried, and no second code has repeated a spectrum.", "lab_check": "Six measured peaks of crystalline β-Ga₂O₃, In₂O₃ and Mg(OH)₂ were compared with our nearest ones. On the scale that we had fixed beforehand, from the highest peaks of ZnO and MgO, r²SCAN's with a whole hole were 1.0 eV off on average, or 30% of the peaks' spacing, which misses our bar of 15%. That matched different peaks of MgO, so after seeing the spectra we set the scale here on ZnO alone. On it the miss is 0.5 eV (15%) with a whole hole in either functional, which is no fresh test. Half a hole does as well on the oxides, but gives no separate first peak in the hydroxide. The heights weren't checked, and we found no measured spectrum of a film like these or of a defect.", "summary_of": "O K edges", "density_g/cm³": 6.44, "cells": 8, "the edge of an O drawn at random, in eV": {"values": 64, "mean": {"r²SCAN, whole hole": 531.93, "r²SCAN, half a hole": 531.84, "LAK, whole hole": 531.9}, "standard_deviation": {"r²SCAN, whole hole": 0.49, "r²SCAN, half a hole": 0.54, "LAK, whole hole": 0.5}, "least": {"r²SCAN, whole hole": 530.5, "r²SCAN, half a hole": 530.31, "LAK, whole hole": 530.4}, "most": {"r²SCAN, whole hole": 532.93, "r²SCAN, half a hole": 533.15, "LAK, whole hole": 532.91}, "mean_by_the_atom's_neighbours,_or_for_a_hydroxyl's_H_by_its_O's": {"In2Ga (10 values)": {"r²SCAN, whole hole": 531.78, "r²SCAN, half a hole": 531.7, "LAK, whole hole": 531.76}, "In2Ga2 (10 values)": {"r²SCAN, whole hole": 532.45, "r²SCAN, half a hole": 532.41, "LAK, whole hole": 532.43}, "In3 (7 values)": {"r²SCAN, whole hole": 531.18, "r²SCAN, half a hole": 531.05, "LAK, whole hole": 531.15}, "In3Ga (18 values)": {"r²SCAN, whole hole": 531.97, "r²SCAN, half a hole": 531.87, "LAK, whole hole": 531.95}, "In4 (12 values)": {"r²SCAN, whole hole": 531.65, "r²SCAN, half a hole": 531.5, "LAK, whole hole": 531.61}, "InGa2 (6 values)": {"r²SCAN, whole hole": 532.44, "r²SCAN, half a hole": 532.45, "LAK, whole hole": 532.43}}}, "the mean energy of an O drawn at random, in eV": {"values": 64, "mean": {"r²SCAN, whole hole": 538.42, "r²SCAN, half a hole": 538.65, "LAK, whole hole": 538.41}, "standard_deviation": {"r²SCAN, whole hole": 0.26, "r²SCAN, half a hole": 0.31, "LAK, whole hole": 0.26}, "least": {"r²SCAN, whole hole": 537.83, "r²SCAN, half a hole": 537.93, "LAK, whole hole": 537.81}, "most": {"r²SCAN, whole hole": 538.95, "r²SCAN, half a hole": 539.25, "LAK, whole hole": 538.95}, "mean_by_the_atom's_neighbours,_or_for_a_hydroxyl's_H_by_its_O's": {"In2Ga (10 values)": {"r²SCAN, whole hole": 538.45, "r²SCAN, half a hole": 538.72, "LAK, whole hole": 538.42}, "In2Ga2 (10 values)": {"r²SCAN, whole hole": 538.56, "r²SCAN, half a hole": 538.87, "LAK, whole hole": 538.55}, "In3 (7 values)": {"r²SCAN, whole hole": 538.28, "r²SCAN, half a hole": 538.4, "LAK, whole hole": 538.26}, "In3Ga (18 values)": {"r²SCAN, whole hole": 538.39, "r²SCAN, half a hole": 538.61, "LAK, whole hole": 538.38}, "In4 (12 values)": {"r²SCAN, whole hole": 538.28, "r²SCAN, half a hole": 538.4, "LAK, whole hole": 538.28}, "InGa2 (6 values)": {"r²SCAN, whole hole": 538.66, "r²SCAN, half a hole": 539.04, "LAK, whole hole": 538.66}}}, "film's_spectrum,_as_the_mean_of_64_O": {"cross-section_in_Mb_at_every_0.5_eV_from_528_eV": {"r²SCAN, whole hole": "0.00 0.00 0.00 0.00 0.01 0.03 0.07 0.16 0.31 0.53 0.78 0.93 0.94 0.87 0.78 0.70 0.68 0.70 0.71 0.72 0.73 0.74 0.71 0.66 0.62 0.58 0.54 0.49 0.44 0.39 0.35 0.32 0.31 0.31 0.31 0.32 0.32 0.32 0.32 0.33 0.33", "r²SCAN, half a hole": "0.00 0.00 0.00 0.01 0.02 0.05 0.11 0.20 0.33 0.52 0.75 0.90 0.92 0.89 0.84 0.80 0.80 0.82 0.83 0.85 0.88 0.90 0.88 0.85 0.81 0.76 0.71 0.65 0.58 0.50 0.44 0.40 0.38 0.37 0.37 0.37 0.37 0.37 0.37 0.37 0.37", "LAK, whole hole": "0.00 0.00 0.00 0.00 0.01 0.03 0.08 0.16 0.31 0.53 0.77 0.91 0.92 0.86 0.77 0.69 0.66 0.68 0.68 0.69 0.70 0.70 0.68 0.63 0.59 0.56 0.52 0.48 0.44 0.39 0.35 0.32 0.31 0.31 0.31 0.31 0.31 0.32 0.32 0.32 0.33"}, "peaks_in_eV_(and_Mb)": {"r²SCAN, whole hole": "533.8 (0.95), 538.4 (0.74)", "r²SCAN, half a hole": "533.8 (0.92), 538.5 (0.90)", "LAK, whole hole": "533.8 (0.93), 538.3 (0.70)"}, "edge_eV": {"r²SCAN, whole hole": 531.83, "r²SCAN, half a hole": 531.72, "LAK, whole hole": 531.82}, "mean_energy_eV": {"r²SCAN, whole hole": 538.42, "r²SCAN, half a hole": 538.65, "LAK, whole hole": 538.42}}}